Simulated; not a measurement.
{"material": "amorphous SiO₂/largely crystalline HfO₂ with an oxide layer of 50% Na and 50% Nb", "family": "dipole layers between amorphous silica and largely crystalline hafnia", "design": {"dopant": "Na", "codopant": "Nb", "share": 50}, "added_cations_1e14_per_cm2": {"Na": 3.63, "Nb": 3.63}, "method": "Learned potentials made this structure. NEP89 quenched the two films, and PET-MAD relaxed them, and then, with every mass set to 25 u, melted the middle of the stack at 5000 K, held it at 3200 K for 4.5 ps, cooled it to 1400 K in 9 ps and then to 100 K, and relaxed it. r²SCAN at 500 eV (PAW, Γ point, dipole correction) then relaxed it for up to 12 steps, towards 0.12 eV/Å. Atoms tagged 0 stayed where the potentials put them, and those tagged 2 moved as one body. The undoped stacks' and crystalline oxides' values were calculated beforehand in the DFT code, with the same PAW files. A threshold shift is the vacuum step of a blank, which is the same stack with a layer of HfO₂, less this stack's.", "check_against_measurements": "This method missed its check: for six elements, differences between mean shifts were 0.32 V off, where 0.25 was allowed and predicting no change gives 0.44. That supports a large change's direction, and not its size. The other quantities are unchecked. No measured shift was compared for Na. No measured shift was compared for Nb.", "limits": "There is no silicon channel, gate metal or fixed charge, and the layer was put at the interface by hand. The potentials have no explicit long-range electrostatics. PET-MAD's energies favour large dipoles more than r²SCAN's do, so it probably exaggerates differences between layers. The slab's free faces can set its gap. The melt's height is fixed by an assumed volume for each oxide, which the added thickness mostly repeats.", "note": "This is one small glass. Its step scatters from glass to glass by 0.6 to 1.2 V, depending on the layer, so only the mean of many is a prediction. A state's shares are as the DFT code divides it among the atoms, and another division would give other shares.", "zero_of_the_shifts": "The blank only adds HfO₂ to HfO₂, which should shift nothing, yet its vacuum step lies 0.26 ± 0.05 V from that of the stack with no layer, for an unknown cause. So the zero of these shifts is unsure by about that much, and those from the blank were mostly more negative than the measured ones.", "threshold_shift_of_all_cells_V": {"mean": -1.181, "standard_error": 0.086, "cells": 126, "mean_from_the_stack_with_no_layer": -0.92}, "r2SCAN": {"vacuum_step_hafnia_less_silica_eV": -0.012, "slab_gap_eV": 2.9, "highest_filled_state_shares": {"O": 0.95, "Si": 0.0, "Hf": 0.05, "Nb": 0.0, "Na": 0.01}, "lowest_empty_state_shares": {"O": 0.34, "Si": 0.01, "Hf": 0.01, "Nb": 0.64, "Na": 0.0}, "threshold_shift_V": -1.668, "largest_force_left_eV_per_angstrom": 0.457, "dopants": {"Na": {"effective_coordination_number": 4.15, "oxygen_bond_angstrom": 2.343, "share_of_its_oxygens_on_Si": 0.69, "share_of_its_oxygens_on_Hf": 0.5}, "Nb": {"effective_coordination_number": 4.58, "oxygen_bond_angstrom": 1.914, "share_of_its_oxygens_on_Si": 0.41, "share_of_its_oxygens_on_Hf": 0.47}}, "Si_O_Si_bridges": 42, "oxygens_on_one_Si": 12, "O_O_bonds": 0}, "structure_from_the_learned_potentials": {"cell_angstrom": [10.5, 10.5, 29.0], "elements": "O O Si O O Si O Si Si O O O Si O O O O O O O O O O Si O O O O O Si Si O Si Si O O O O Si O O O O Si Si O Si Si Si O O Si Si O Si O O O Si O O O Si O Si O O Si O O O Si O O Hf O O O Hf O Hf O O O O O O Hf O O Hf O O O O O Hf O Hf O Hf O Hf O Hf Hf O Hf Hf Hf O Hf O O Hf O O Hf O Hf O Hf O O O O O O O O Hf Hf O Hf O O O O Hf O Hf O O O O Nb O Na O O O O O Nb O O Na O O Nb Nb Na Na O", "tags": "10111001000001111011110001100110010111100010001010000010110100100001101012122121121112211211112112221122221222212121212211221221111211122221121211111111111111111111", "positions_angstrom": [[7.285, 8.535, 11.515], [4.267, 9.809, 8.754], [1.672, 2.596, 10.41], [0.193, 4.976, 12.962], [8.442, 2.4, 17.758], [1.011, 0.326, 6.707], [6.202, 9.382, 6.834], [9.136, 1.421, 10.481], [4.406, 6.244, 7.175], [1.91, 1.123, 5.605], [3.037, 5.492, 7.566], [6.726, 3.792, 5.146], [10.164, 8.204, 6.594], [0.394, 6.023, 10.503], [0.206, 1.821, 10.544], [6.434, 7.24, 13.573], [8.116, 2.155, 11.514], [7.624, 4.59, 7.564], [2.344, 9.496, 10.616], [4.922, 1.994, 13.752], [2.165, 3.16, 11.801], [2.754, 1.396, 9.89], [8.337, 10.475, 7.824], [10.288, 6.881, 9.135], [7.386, 8.302, 8.872], [1.75, 3.779, 9.258], [8.819, 10.318, 10.375], [5.408, 3.419, 7.427], [9.9, 5.67, 8.129], [1.851, 9.344, 12.205], [7.784, 7.845, 12.894], [10.489, 1.35, 7.412], [3.357, 1.663, 6.132], [9.818, 5.666, 11.773], [8.288, 2.269, 6.492], [0.386, 10.113, 12.444], [3.242, 10.493, 16.651], [4.41, 6.951, 15.312], [8.201, 8.804, 10.223], [9.252, 4.658, 5.642], [2.946, 2.609, 7.413], [0.332, 9.541, 5.981], [8.408, 8.95, 13.894], [2.288, 4.052, 7.741], [7.985, 3.82, 6.174], [8.599, 2.178, 9.128], [7.453, 3.63, 11.243], [4.647, 9.438, 7.213], [2.791, 10.365, 9.308], [0.233, 6.815, 5.959], [1.908, 10.267, 7.931], [6.268, 4.406, 8.417], [8.918, 1.454, 7.73], [4.84, 5.424, 5.81], [3.786, 5.413, 15.24], [10.433, 8.205, 8.208], [1.972, 2.088, 14.752], [8.655, 4.708, 11.161], [7.622, 9.087, 7.487], [9.3, 7.64, 10.212], [4.16, 0.255, 6.36], [5.475, 5.844, 8.384], [5.707, 3.397, 13.848], [4.175, 7.852, 6.966], [10.364, 5.351, 6.597], [8.543, 8.26, 6.434], [1.026, 4.237, 6.74], [5.597, 7.957, 14.788], [1.902, 7.86, 12.692], [4.233, 2.712, 5.216], [6.51, 3.839, 9.906], [5.255, 3.833, 5.831], [8.181, 7.853, 19.666], [6.754, 0.746, 23.794], [7.096, 2.47, 19.8], [6.757, 4.246, 23.804], [1.503, 0.744, 23.795], [5.654, 0.837, 20.173], [2.798, 9.486, 23.425], [0.427, 9.498, 18.297], [7.053, 6.039, 19.66], [9.524, 2.494, 22.035], [5.589, 9.651, 18.198], [0.423, 2.418, 18.252], [5.742, 5.818, 18.245], [9.195, 7.746, 23.847], [6.802, 5.992, 21.842], [4.536, 4.214, 18.464], [5.712, 4.148, 20.229], [6.799, 9.496, 21.837], [1.751, 6.082, 19.764], [0.346, 7.692, 20.201], [10.492, 4.09, 15.91], [5.762, 7.744, 20.245], [6.803, 2.502, 21.84], [10.358, 10.365, 15.322], [9.776, 4.287, 18.358], [1.551, 5.99, 21.842], [2.801, 2.49, 23.428], [6.755, 7.747, 23.796], [6.838, 9.455, 19.688], [6.864, 3.357, 15.044], [8.05, 9.492, 23.421], [4.271, 9.488, 22.035], [0.137, 0.744, 22.321], [8.051, 2.492, 23.425], [4.938, 9.374, 14.412], [8.051, 5.993, 23.427], [2.799, 5.988, 23.43], [0.136, 7.743, 22.321], [3.944, 7.74, 23.852], [4.391, 0.754, 18.132], [3.949, 4.238, 23.854], [8.466, 9.621, 17.78], [5.385, 7.74, 22.324], [2.81, 7.728, 19.313], [4.273, 5.99, 22.042], [9.75, 0.702, 18.539], [1.502, 7.74, 23.797], [0.14, 4.243, 22.325], [5.925, 2.598, 18.113], [1.766, 9.373, 19.764], [9.195, 0.74, 23.846], [9.522, 9.494, 22.029], [2.902, 0.491, 19.577], [3.943, 0.735, 23.848], [1.553, 2.5, 21.841], [0.433, 0.771, 20.212], [0.432, 4.228, 20.107], [3.322, 2.53, 18.265], [3.929, 0.498, 14.88], [5.39, 4.242, 22.329], [2.969, 4.492, 19.719], [1.86, 2.47, 19.657], [4.732, 4.619, 14.195], [4.276, 2.492, 22.041], [1.549, 9.491, 21.838], [9.199, 4.241, 23.848], [5.385, 0.74, 22.322], [8.552, 5.93, 18.109], [9.684, 7.67, 18.334], [1.506, 4.243, 23.803], [0.555, 5.988, 18.167], [9.523, 5.993, 22.038], [9.004, 6.792, 12.661], [8.458, 9.201, 15.801], [2.292, 5.227, 14.589], [3.924, 1.73, 11.83], [7.898, 0.66, 15.648], [6.77, 8.272, 15.915], [6.42, 3.819, 12.461], [9.649, 7.852, 16.244], [2.606, 10.472, 13.273], [7.046, 2.074, 16.385], [8.225, 0.723, 19.83], [5.357, 1.242, 16.228], [0.519, 7.202, 14.366], [3.768, 4.836, 16.72], [8.274, 4.131, 19.772], [0.649, 0.772, 13.969], [0.889, 3.77, 14.417], [2.36, 5.658, 12.066], [4.576, 7.688, 17.806], [10.184, 2.325, 13.679]]}, "structure_after_r2SCAN": {"cell_angstrom": [10.5, 10.5, 29.0], "elements": "O O Si O O Si O Si Si O O O Si O O O O O O O O O O Si O O O O O Si Si O Si Si O O O O Si O O O O Si Si O Si Si Si O O Si Si O Si O O O Si O O O Si O Si O O Si O O O Si O O Hf O O O Hf O Hf O O O O O O Hf O O Hf O O O O O Hf O Hf O Hf O Hf O Hf Hf O Hf Hf Hf O Hf O O Hf O O Hf O Hf O Hf O O O O O O O O Hf Hf O Hf O O O O Hf O Hf O O O O Nb O Na O O O O O Nb O O Na O O Nb Nb Na Na O", "tags": "10111001000001111011110001100110010111100010001010000010110100100001101012122121121112211211112112221122221222212121212211221221111211122221121211111111111111111111", "positions_angstrom": [[7.302, 8.412, 11.463], [4.267, 9.809, 8.754], [1.688, 2.551, 10.413], [0.464, 4.895, 12.788], [9.124, 2.116, 17.224], [1.011, 0.326, 6.707], [6.202, 9.382, 6.834], [9.133, 1.421, 10.494], [4.406, 6.244, 7.175], [1.91, 1.123, 5.605], [3.037, 5.492, 7.566], [6.726, 3.792, 5.146], [10.164, 8.204, 6.594], [0.492, 6.038, 10.41], [0.215, 1.8, 10.554], [6.62, 6.964, 13.422], [8.1, 2.153, 11.515], [7.624, 4.59, 7.564], [2.341, 9.418, 10.548], [5.215, 2.018, 13.541], [2.241, 3.106, 11.797], [2.76, 1.363, 9.887], [8.337, 10.475, 7.824], [10.288, 6.881, 9.135], [7.386, 8.302, 8.872], [1.776, 3.751, 9.27], [8.814, 10.319, 10.403], [5.408, 3.419, 7.427], [9.9, 5.67, 8.129], [2.082, 9.21, 12.186], [7.927, 7.652, 12.754], [10.489, 1.35, 7.412], [3.357, 1.663, 6.132], [9.988, 5.529, 11.667], [8.288, 2.269, 6.492], [0.613, 9.862, 12.626], [3.781, 10.308, 16.378], [4.607, 6.891, 15.161], [8.215, 8.798, 10.215], [9.252, 4.658, 5.642], [2.946, 2.609, 7.413], [0.332, 9.541, 5.981], [8.639, 8.766, 13.66], [2.288, 4.052, 7.741], [7.985, 3.82, 6.174], [8.599, 2.178, 9.128], [7.532, 3.661, 11.201], [4.647, 9.438, 7.213], [2.79, 10.335, 9.303], [0.233, 6.815, 5.959], [1.908, 10.267, 7.931], [6.268, 4.406, 8.417], [8.918, 1.454, 7.73], [4.84, 5.424, 5.81], [4.078, 5.341, 15.314], [10.433, 8.205, 8.208], [2.395, 1.987, 14.534], [8.857, 4.562, 10.99], [7.622, 9.087, 7.487], [9.358, 7.68, 10.208], [4.16, 0.255, 6.36], [5.475, 5.844, 8.384], [6.059, 3.358, 13.818], [4.175, 7.852, 6.966], [10.364, 5.351, 6.597], [8.543, 8.26, 6.434], [1.026, 4.237, 6.74], [5.835, 7.786, 14.587], [2.264, 7.711, 12.59], [4.233, 2.712, 5.216], [6.529, 3.848, 9.899], [5.255, 3.833, 5.831], [8.938, 7.582, 19.211], [7.537, 0.475, 23.294], [7.882, 2.194, 19.318], [7.54, 3.974, 23.304], [2.286, 0.473, 23.295], [6.415, 0.588, 19.682], [3.581, 9.215, 22.926], [1.068, 9.165, 17.832], [7.783, 5.75, 19.153], [10.307, 2.223, 21.535], [6.228, 9.389, 17.8], [1.134, 2.173, 17.745], [6.497, 5.471, 17.699], [9.978, 7.475, 23.347], [7.585, 5.721, 21.343], [5.219, 3.966, 18.098], [6.466, 3.913, 19.742], [7.582, 9.225, 21.337], [2.554, 5.79, 19.229], [1.123, 7.392, 19.716], [10.969, 3.963, 15.623], [6.524, 7.451, 19.719], [7.586, 2.231, 21.341], [10.876, 10.52, 15.623], [10.504, 4.029, 17.863], [2.334, 5.719, 21.343], [3.584, 2.219, 22.929], [7.538, 7.476, 23.296], [7.594, 9.204, 19.204], [7.445, 3.123, 14.667], [8.833, 9.221, 22.921], [5.054, 9.217, 21.535], [0.92, 0.473, 21.821], [8.834, 2.221, 22.925], [5.318, 9.218, 14.093], [8.834, 5.722, 22.928], [3.582, 5.716, 22.93], [0.919, 7.472, 21.822], [4.727, 7.469, 23.353], [5.125, 0.533, 17.803], [4.732, 3.967, 23.355], [8.93, 9.463, 17.417], [6.168, 7.469, 21.825], [3.551, 7.5, 18.9], [5.056, 5.719, 21.542], [10.503, 0.439, 17.937], [2.285, 7.468, 23.298], [0.922, 3.972, 21.825], [6.621, 2.329, 17.676], [2.474, 9.131, 19.273], [9.978, 0.469, 23.346], [10.305, 9.223, 21.53], [3.64, 0.271, 19.186], [4.726, 0.464, 23.348], [2.336, 2.229, 21.342], [1.177, 0.501, 19.668], [1.2, 3.974, 19.592], [4.018, 2.323, 17.757], [4.381, 0.365, 14.643], [6.173, 3.971, 21.829], [3.741, 4.156, 19.453], [2.565, 2.222, 19.184], [5.242, 4.406, 14.692], [5.058, 2.221, 21.542], [2.332, 9.22, 21.339], [9.982, 3.97, 23.349], [6.168, 0.469, 21.823], [9.253, 5.657, 17.635], [10.426, 7.346, 17.905], [2.289, 3.972, 23.303], [1.251, 5.748, 17.681], [10.306, 5.722, 21.539], [9.098, 6.571, 12.517], [8.697, 8.912, 15.579], [2.748, 5.022, 14.406], [4.094, 1.776, 11.712], [8.391, 0.353, 15.13], [7.041, 7.986, 15.713], [6.554, 4.023, 12.422], [10.067, 7.687, 15.834], [2.914, 10.364, 13.115], [7.677, 1.801, 15.955], [9.021, 0.508, 19.343], [5.953, 0.98, 15.828], [1.008, 6.912, 14.27], [3.917, 5.071, 16.881], [9.024, 3.849, 19.286], [1.009, 0.638, 14.03], [1.322, 3.613, 14.103], [2.574, 5.65, 11.779], [5.321, 7.376, 17.574], [10.546, 2.151, 13.573]]}, "run_times": ["melt and quench of 2 cells with the learned potential PET-MAD, 64 runs (164 atoms): 2,143 to 8,063 s each on 4 vCPUs (AMD EPYC, Intel Xeon).", "r²SCAN relaxation, 127 runs (164 atoms): 98 to 1,112 s each on 16 vCPUs (AMD EPYC, Intel Xeon).", "HSE06 single point, 3 runs (164 atoms): 463 to 929 s each on 16 vCPUs (AMD EPYC, Intel Xeon)."]}